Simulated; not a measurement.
{"formula": "Ba2MgO3", "space_group": "C2/c", "property": "dielectric response", "method": {"name": "r²SCAN perturbation theory, at 0 K", "program": "dft", "known_error": "In our tests against measurements, in r²SCAN, electronic permittivities of main-group and closed-shell compounds were typically 4% too high (65 crystals), and static ones under 20 were 4% off (85, mostly measured at room temperature)."}, "notes": ["The indices and the reflectance, at normal incidence, hold well below the gap and above the vibrations, and the polarisability is by Clausius and Mossotti's relation. A single permittivity is a mean over directions, and the single index and the reflectance follow from the mean electronic permittivity. The principal indices are listed lowest first, and the birefringence is their spread.", "Tensors have x along a and y in the plane of a and b, and a Born tensor is that of the atom at its site's listed position, with a row for each direction of the field. An element's sites are numbered in the structure's order.", "The listed frequencies are harmonic, at Γ and transverse, with each degenerate set given once. Stability away from Γ wasn't calculated.", "The remaining notes are on the crystal's structure and ground state.", "The gap in r²SCAN is typically 20 to 30% too narrow, by our tests."], "structure": {"cell": {"a": 5.905, "b": 11.415, "c": 12.616, "beta": 93}, "sites": [["Ba", "8f", 0.2358, 0.2054, 0.3496], ["Ba", "8f", 0.2417, 0.1064, 0.9247], ["Mg", "8f", 0.2342, 0.4992, 0.8342], ["O", "4e", 0, 0.002, 0.25], ["O", "4e", 0, 0.413, 0.25], ["O", "8f", 0.1758, 0.3319, 0.8677], ["O", "8f", 0.2214, 0.0973, 0.5368]], "relaxed_in": "r²SCAN", "starting_structure": "a calculated one from the Materials Project"}, "values": {"static_permittivity": 18.5, "electronic_permittivity": 3.72, "ionic_permittivity": 14.8, "refractive_index": 1.93, "principal_refractive_indices": [1.916, 1.931, 1.938], "birefringence": 0.022, "reflectance_below_the_gap": 0.101, "electronic_polarisability_Å3_per_formula_unit": 12.0, "static_permittivity_tensor": [[20.4, 0, 0.6], [0, 16.3, 0], [0.6, 0, 18.8]], "electronic_permittivity_tensor": [[3.67, 0, 0.01], [0, 3.73, 0], [0.01, 0, 3.76]], "born_charges_e": [{"site": "Ba1", "mean": 2.64, "tensor": [[2.56, -0.03, 0.04], [0, 2.57, 0.04], [0.1, 0.12, 2.8]]}, {"site": "Ba2", "mean": 2.62, "tensor": [[2.48, 0.05, -0.04], [0.03, 2.63, -0.02], [-0.09, -0.09, 2.76]]}, {"site": "Mg", "mean": 1.77, "tensor": [[1.66, 0, -0.01], [-0.05, 1.85, 0.06], [0, 0.04, 1.79]]}, {"site": "O1", "mean": -2.24, "tensor": [[-2.2, 0, -0.12], [0, -2.15, 0], [-0.17, 0, -2.37]]}, {"site": "O2", "mean": -2.21, "tensor": [[-2.15, 0, 0.13], [0, -2.06, 0], [0.13, 0, -2.43]]}, {"site": "O3", "mean": -2.41, "tensor": [[-2.37, -0.06, -0.05], [-0.04, -2.38, -0.05], [-0.06, 0.02, -2.48]]}, {"site": "O4", "mean": -2.4, "tensor": [[-2.16, 0, 0.05], [-0.02, -2.56, -0.11], [0.07, -0.18, -2.48]]}], "infrared_active_frequencies_cm-1": [58, 65, 87, 88, 97, 109, 115, 119, 119, 130, 149, 151, 173, 187, 202, 212, 217, 225, 283, 285, 302, 324, 328, 343, 376, 398, 444, 471, 484, 484, 547, 557, 656], "permittivity_that_each_adds": [0.11, 0.0, 0.08, 0.81, 0.18, 0.15, 0.07, 0.17, 0.0, 4.42, 2.81, 1.77, 0.01, 1.53, 0.06, 0.21, 0.12, 0.5, 0.0, 0.14, 0.42, 0.27, 0.0, 0.07, 0.03, 0.04, 0.03, 0.12, 0.33, 0.16, 0.01, 0.07, 0.06], "other_optical_frequencies_cm-1": [54, 71, 79, 84, 86, 88, 103, 105, 111, 122, 127, 133, 148, 153, 162, 174, 197, 209, 223, 241, 244, 259, 273, 295, 298, 342, 365, 394, 405, 442, 478, 484, 500, 502, 566, 667], "highest_polar_longitudinal_frequency_cm-1": 682}, "ground_state": {"method": "r²SCAN", "program": "dft", "energy_above_hull_meV_per_atom": 31, "magnetic_order": "none"}, "notes_on_the_results": {"notes": ["Of the 14.8 that the ions add to the mean permittivity, 4.42 comes from the vibration at 130 cm⁻¹ (kinetic energy 62% O, 23% Ba and 15% Mg), 2.81 from that at 149 cm⁻¹ (66% O, 19% Ba and 14% Mg) and 1.77 from that at 151 cm⁻¹ (69% O and 22% Ba). The lowest vibration that adds 0.1 or more is at 58 cm⁻¹ (93% Ba), and adds 0.11. The polar vibrations' mean frequency, weighted by what each adds and taken over inverse squares, is 142 cm⁻¹.", "The lowest optical vibration's kinetic energy is 85% Ba, and the highest one's 78% O and 22% Mg.", "The structure's symmetry forbids piezoelectricity."]}, "run_times": {"this_property": ["r²SCAN DFPT Γ-point phonons, permittivity and Born charges with their ground state (24 atoms, 24 k-points, further k-points of its own for the field's response): 2.1 min on 4 vCPUs (AMD EPYC 9R45)."]}}